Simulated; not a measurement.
{"formula": "CrHI4", "space_group": "C2/c", "property": "magnetocrystalline anisotropy and orbital moments", "method": {"name": "r²SCAN with spin–orbit coupling, in the projected form, by second variation", "program": "dft", "known_error": "On insulators with first-row d³ or high-spin d⁵ ions in our tests, it missed the measured anisotropy by up to 0.35 meV per magnetic atom. On eight of those in the DFT code, second variation missed by up to 0.13 meV, which was half of that crystal's measured value, and gave the wrong sign for one with a tiny anisotropy. r²SCAN has no unique form for spins that can tilt. On 60 random magnets with small cells, in the DFT code but with older PAW data and coarser k-meshes, the spin–orbit part in its multicollinear form, which we trust less, differed from the projected form's by a median of 21%, and had the other sign for 6. In the projected form, second variation came within 10% of self-consistent runs for 56 of the 58 of those that had both."}, "notes": ["These values belong to the calculated collinear order, which may well not be the real one, and another order would have others.", "None of the insulators with first-row d³ or high-spin d⁵ ions that we set against measurement had a measured anisotropy over 0.3 meV per magnetic atom. Where the calculated one was larger, PBE and r²SCAN have differed by as much as a factor of two or three.", "The anisotropy is for 0 K, and includes the dipolar energy. We haven't tested the orbital moments against measurements.", "An element's sites are numbered as they come in the structure.", "The remaining notes are on the crystal's structure and ground state.", "In our tests on five chlorides and bromides, the gap in r²SCAN with a U was up to 1.5 eV too narrow.", "With spin–orbit coupling a gap in r²SCAN+U+rVV10 is usually too narrow, so it needn't be nearer the real one than the gap without.", "r²SCAN+U+rVV10 can choose the wrong magnetic order, or give one to a crystal that really has none."], "caution": "The crystal's structure or ground state is in some doubt; see the notes after the results.", "values": {"anisotropy_constant_MJ_per_m3": 1.12, "anisotropy_energy_meV_per_magnetic_atom": 1.5, "easy_axis": "[0.82 0 1]", "hard_axis": "[1 0 −0.71]", "direction_is_clear_of_the_known_error": true, "spin_magnetisation_T": 0.16, "orbital_moments_μB": {"spins along [0.82 0 1]": {"Cr": 0.07, "I1": 0.023, "I2": 0.019}, "spins along b": {"Cr": 0.048, "I1": 0.021, "I2": 0.005}}}, "structure": {"cell": {"a": 6.55, "b": 19.287, "c": 6.958, "beta": 92.73}, "sites": [["Cr", "4e", 0, 0.0502, 0.25], ["H", "4e", 0, 0.646, 0.25], ["I", "8f", 0.233, 0.05, 0.585], ["I", "8f", 0.2446, 0.1528, 0.106]], "relaxed_in": "r²SCAN+U+rVV10 (U = 1 eV on Cr)", "starting_structure": "a calculated one from the Alexandria database"}, "ground_state": {"method": "r²SCAN+U+rVV10", "program": "dft", "energy_above_hull_meV_per_atom": 69, "magnetic_order": "ferromagnetic", "kind_of_order_is_decided_in_this_method": false}, "notes_on_the_results": {"notes": ["Spin–orbit coupling is added to the collinear state by second variation. In r²SCAN the spin moments within atomic spheres are Cr 3.05, I1 −0.07 μB. This calculation leaves out the U, so its moments and gap differ from the ground state's. Without spin–orbit coupling, and on a rough k-mesh, the gap is about 1.3 eV.", "The easiest direction is [0.82 0 1]. Spins along b cost 1.53 meV per magnetic atom more, and along [1 0 −0.71], the hardest, 1.63. The barrier between the first two is K = 1.12 MJ/m³.", "In meV per magnetic atom, the energy along b less that along [0.82 0 1] is made of +1.52 from spin–orbit coupling in second variation and +0.01 from the dipolar fields between the atoms (without a sample's shape). Half the change in each element's spin–orbit energy is Cr −0.22, H +0.00, I +1.66. That splits what two elements cause together equally between them, and would add up to the first part if second order were exact.", "Orbital moments are means over a site's atoms, projected on orthogonalised (Löwdin) atomic orbitals, in second variation, and positive where parallel to the atom's spin.", "The anisotropy field 2|K|/M would be 17.6 T and the hardness 7.44, but no field, magnetic hardness or energy product is given as a value where μ₀M is under 0.2 T.", "The dipolar part is summed over the spin density of the run without spin–orbit coupling. It leaves out each atom's field on itself, taking an atom to be all the points that lie nearest to it.", "In its projected form, r²SCAN sees the spin density only along the direction that is being tested, so a tilt of the spins away from that direction has no exchange field.", "The finest k-mesh has 288 points, with a smearing of 0.05 eV. The directions are compared by their free energies at that smearing. The PAW data and the cutoff, of 561 eV, are the defaults of the DFT code.", "The remaining notes are on the crystal's structure and ground state.", "The magnetic order is undecided, since the lowest states are too close to rank with confidence."]}, "run_times": {"this_property": ["r²SCAN single point (12 atoms, 36 k-points, spin-polarised): 54 s on 4 vCPUs (Intel Xeon).", "NumPy and SciPy, dipolar sum over the spin density: 24 s on 4 vCPUs (Intel Xeon).", "r²SCAN single point with force-theorem magnetic anisotropy, continued from the converged state, 2 runs (12 atoms, 36 k-points, spin-polarised): 3.0 min and 7.7 min (288-point k-mesh for the non-self-consistent bands) on 4 vCPUs (Intel Xeon).", "Together these used 48 vCPU-minutes."]}}